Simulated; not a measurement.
{"formula": "EuRh2", "space_group": "Fd-3m", "property": "surface energy and work function", "of": {"face": "(3 1 1)", "termination": "half a plane of Rh, with Eu at 0.86 Å beneath it as cut"}, "method": {"name": "r²SCAN on a slab", "program": "dft", "known_error": "In our r²SCAN tests on four faces of Fe and Ni, work functions were 0.25 to 1.0 eV too low, and Fe's mean surface energy matched measurement; other magnets' are untested."}, "notes": ["The slab was started in the crystal's magnetic order, and no other was tried at the face.", "The surface stress is rough: in our test on one face of a metal, it went from 0.8 to 1.9 N/m with the mesh and the thickness.", "The moments are sizes, for each element's outermost atoms, however deep those lie. Each is within a sphere whose radius is about 0.4 of its atom's shortest bond, so a change in that bond at the face changes the value by that alone.", "The cut leaves half of one plane on each side, and a face that ends in a whole plane can have very different values.", "The cut breaks 31.4 Eu–Rh (3.15 Å), 14.7 Rh–Rh (2.68 Å) and 6.3 Eu–Eu (3.29 Å) bonds per nm², for the two new faces together.", "The slab is bare and stoichiometric. A learned potential (PET-OMat) chose its cut and starting positions, from which r²SCAN relaxed it. A reconstruction may have been missed, and no other thickness was tried.", "The remaining notes are on the crystal's structure and ground state.", "r²SCAN puts Eu's filled 4f levels too high, which narrows the gap of a compound of divalent Eu or closes it, and its volume can be 5% too small. It also binds trivalent Eu too weakly, by about 0.6 eV for each Eu atom beyond its usual error, in our test against measurement.", "r²SCAN can give a metal moments that are too large, or that the real one lacks, and can choose the wrong order."], "values": {"surface_energy_J_per_m2": 1.59, "work_function_eV": 3.41, "tensile_surface_stress_averaged_over_directions_N_per_m": 1.8, "outer_atoms_move_out_from_slab_middle_A": {"Rh": -0.3}, "moment_within_spheres_of_topmost_atoms_μB": {"Rh": 0.45, "Eu": 6.79}, "their_moment_within_spheres_in_the_crystal_μB": {"Rh": 0.37, "Eu": 6.71}}, "structure": {"origin_choice": 2, "cell": {"a": 7.591}, "sites": [["Eu", "8a", 0.125, 0.125, 0.125], ["Rh", "16d", 0.5, 0.5, 0.5]], "relaxed_in": "r²SCAN", "starting_structure": "a measured one from the Crystallography Open Database", "slab": {"atoms": 60, "thickness_A": 11.4, "surface_cell": {"a": 9.3, "b": 10.74, "gamma": 73.2}}}, "ground_state": {"method": "r²SCAN", "program": "dft", "energy_above_hull_meV_per_atom": 0, "magnetic_order": "ferromagnetic"}, "notes_on_the_results": {"notes": ["Another cut of this face gives 1.61 J/m², as the mean of its two sides."]}, "run_times": {"this_property": ["The learned potential PET-OMat, first guess at the structure, which DFT may not use (6 atoms): 11 s on 4 vCPUs (Intel Xeon).", "The learned potential PET-OMat, screening and relaxations of candidate slabs, 3 runs (at most 96 atoms): from 45 s (1 face) to 81 s (7 faces) on 16 vCPUs, summing to 3.2 min.", "r²SCAN relaxation in a fixed cell, 6 runs (spin-polarised, cell with vacuum): from 32 s (18 atoms, 49 k-points, 5 steps) to 6.9 min (60 atoms, 16 k-points, 5 steps) on 16 vCPUs (AMD EPYC), summing to 16 min.", "r²SCAN single point, 10 runs (spin-polarised): from 76 s (18 atoms, 121 k-points, cell with vacuum) to 7.3 min (60 atoms, 36 k-points, cell with vacuum) on 16 vCPUs, summing to 30 min.", "r²SCAN single point, 2 runs (6 atoms, spin-polarised): 1.9 min (1,815 k-points) and 3.4 min (1,914 k-points) on 4 vCPUs (AMD EPYC).", "Together these used 13 vCPU-hours.", "These runs were for 6 cuts of its faces together."]}}